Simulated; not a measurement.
{"formula": "PdSiSe3", "space_group": "C2/m", "property": "band gap", "method": {"name": "HSE06, without phonons or spin–orbit coupling, but for the values that name the coupling", "program": "dft", "known_error": "In our tests on nine compounds of Pd, Pt or Ir without moments, none an oxide, fluoride or chloride, HSE06 missed the measured gap by 0.3 eV on average, either way."}, "notes": ["HSE06's band edges were sought on its k-mesh, at points where the ground state's bands lie at or near their edges, and where its own levels pointed to a narrower gap. So a place that symmetry doesn't fix is usually taken from those bands, and is only rough.", "Coordinates of k are in the reciprocal axes of the conventional cell."], "caution": "The crystal's structure or ground state is in some doubt; see the notes after the results.", "structure": {"cell": {"a": 14.611, "b": 3.579, "c": 9.483, "beta": 105.62}, "sites": [["Pd", "4i", 0.1099, 0, 0.4717], ["Si", "4i", 0.4145, 0, 0.1965], ["Se", "4i", 0.1286, 0, 0.9604], ["Se", "4i", 0.321, 0, 0.3548], ["Se", "4i", 0.4242, 0, 0.7116]], "relaxed_in": "r²SCAN+rVV10", "starting_structure": "a calculated one from the Alexandria database"}, "values": {"band_gap_eV": 1.83, "gap_type": "indirect", "valence_top_at": "zone-boundary point k = (0, 0, 0.5)", "conduction_bottom_at": "near k = (0.04, 0.23, 0.48)", "least_direct_gap_eV": 2.09, "least_direct_gap_at": "near k = (0.01, 0.2, 0.5)", "band_gap_with_spin_orbit_eV": 1.82}, "ground_state": {"method": "r²SCAN+rVV10", "program": "dft", "energy_above_hull_meV_per_atom": 0, "band_gap_eV": 1.13, "magnetic_order": "none"}, "notes_on_the_results": {"notes": ["The gap with spin–orbit coupling is HSE06's, less the 0.01 eV that the coupling takes from the gap in r²SCAN on this structure.", "The remaining notes are on the crystal's structure and ground state.", "The crystal's relaxation moved far from the starting structure."]}, "run_times": {"this_property": ["HSE06 single point with band energies (10 atoms, 60 k-points, bands at 7 k-points): 46 s on 16 vCPUs (AMD EPYC).", "r²SCAN single point, 2 runs (10 atoms): 13 s (60 k-points) and 28 s (180 k-points) on 4 vCPUs (AMD EPYC).", "r²SCAN single point with band energies (10 atoms, 60 k-points, bands at 89 k-points): 10 s on 16 vCPUs (AMD EPYC).", "r²SCAN single point with band energies, 3 runs (10 atoms, 60 k-points): from 11 s (bands at 15 k-points) to 17 s (bands at 41 k-points) on 4 vCPUs (AMD EPYC), summing to 44 s.", "r²SCAN+SOC single point with band energies (10 atoms, 60 k-points, with a search for the band edges over many further k-points): 15 s on 16 vCPUs (AMD EPYC).", "Together these used 25 vCPU-minutes.", "Of these, the runs added for a study of the band edges with spin–orbit coupling (methods run: r²SCAN, r²SCAN+SOC) used 12 vCPU-minutes.", "A calculation may also rest on runs that weren't added for it."]}}